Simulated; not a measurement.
{"formula": "VSe2", "space_group": "P6_3/mmc", "property": "a calculation that gave no result", "of": {"calculation": "a fit to the energies of spin orders", "settings": {"transition": "Néel"}}, "method": {"name": "a fit to the energies of spin orders, for the crystal as relaxed in r²SCAN+rVV10", "program": "The DFT code for the ground state"}, "notes": ["The remaining notes are on the crystal's structure and ground state.", "Without a U, the gap in r²SCAN+rVV10 of a compound with moments on an open d shell can be several times too narrow.", "r²SCAN+rVV10 can choose the wrong magnetic order, or give one to a crystal that really has none."], "structure": {"cell": {"a": 3.338, "c": 12.753}, "sites": [["V", "2b", 0, 0, 0.25], ["Se", "4f", "1/3", "2/3", 0.1261]], "relaxed_in": "r²SCAN+rVV10", "starting_structure": "a calculated one from the Open Quantum Materials Database"}, "ground_state": {"method": "r²SCAN+rVV10", "program": "dft", "energy_above_hull_meV_per_atom": 6, "magnetic_order": "antiferromagnetic"}, "notes_on_the_results": {"notes": ["The calculation in r²SCAN+rVV10 gave no ordering temperature. The couplings were to be fitted to the energies of collinear orders. 13 runs were made, in cells of up to 24 atoms, of which 7 are left out, for moments that changed their sizes or directions. The k-meshes have 40 to 243 points. That leaves too few to fix the couplings, so there are no values. Spins that turn over or change size with their order don't follow a Heisenberg model."]}, "run_times": {"this_calculation": ["r²SCAN+rVV10 single point, 8 runs (spin-polarised): from 12 s (6 atoms, 243 k-points) to 27 s (12 atoms, 80 k-points) on 4 vCPUs (AMD EPYC), summing to 2.7 min.", "r²SCAN+rVV10 single point, 10 runs (spin-polarised): from 10 s (12 atoms, 80 k-points) to 19 s (24 atoms, 48 k-points) on 16 vCPUs (AMD EPYC), summing to 2.5 min.", "Together these used 50 vCPU-minutes."]}}